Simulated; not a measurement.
{"series": "In adatoms on faces of Co", "what_changes": "the face", "about": "These values are gathered from the members' own records, and the series may have further members that aren't given here. A pair of members is compared in the methods that have both. The methods disagree on it if two put it in opposite orders, each by more than any stated margin, and it's otherwise too close to tell if one is within that margin. Signs are counted likewise. A percentage is null where the mean size is within the margin. Agreement between methods doesn't show that they're right.", "quantities": [{"quantity": "barrier for hopping, in the easiest direction, in eV", "methods_and_checks": ["Plane-wave PAW in the DFT code. Sites and paths were searched on a learned potential that was corrected to each member's first method, and were converged in every semilocal one, while any hybrid's values are single points. A barrier for hopping is the highest saddle on the lowest route that was found from the adatom's lowest site to a copy of it, less that site's energy. On flat faces, mostly of metals, r²SCAN+rVV10's barriers have a median error of 26% against 87 measurements, which misses our mark of 20%."], "members": [{"member": "Co(0001)", "RPBE": 0.026, "r²SCAN+rVV10": 0.061}, {"member": "Co(10-10)", "RPBE": 0.068, "r²SCAN+rVV10": 0.061}, {"member": "fcc Co(100)", "note": "Its own record lists a doubt.", "RPBE": 0.175, "r²SCAN+rVV10": 0.26}, {"member": "fcc Co(111)", "RPBE": 0.021, "r²SCAN+rVV10": 0.049}], "agreement": {"margin": 0.02, "r²SCAN+rVV10 against RPBE": {"on_each_member's_sign": {"agree": 4, "disagree": 0}, "on_each_pair's_order": {"agree": 3, "disagree": 0, "too_close_to_tell": 3}, "mean_difference": 0.0353, "mean_absolute_difference_as_percent_of_the_mean_size": 53.4, "mean_absolute_difference_in_changes_between_members_as_percent_of_their_mean_size": 56.2}}}, {"quantity": "adsorption energy, in eV", "methods_and_checks": ["Plane-wave PAW in the DFT code. Sites and paths were searched on a learned potential that was corrected to each member's first method, and were converged in every semilocal one, while any hybrid's values are single points. An adsorption energy is from the clean slab and the free atom, and is negative where the atom binds. Against 26 measured adsorption energies of metal atoms, nearly all on metals, r²SCAN+rVV10's median error is 26% (0.53 eV; always guessing the measured median gives 15%), and it binds too strongly in 21. That misses our mark of 10%."], "members": [{"member": "Co(0001)", "RPBE": -2.412, "r²SCAN+rVV10": -3.2}, {"member": "Co(10-10)", "RPBE": -2.699, "r²SCAN+rVV10": -3.445}, {"member": "fcc Co(100)", "note": "Its own record lists a doubt.", "RPBE": -2.498, "r²SCAN+rVV10": -3.113}, {"member": "fcc Co(111)", "RPBE": -2.452, "r²SCAN+rVV10": -3.313}], "agreement": {"margin": 0.02, "r²SCAN+rVV10 against RPBE": {"on_each_member's_sign": {"agree": 4, "disagree": 0}, "on_each_pair's_order": {"agree": 4, "disagree": 2}, "mean_difference": -0.753, "mean_absolute_difference_as_percent_of_the_mean_size": 29.9, "mean_absolute_difference_in_changes_between_members_as_percent_of_their_mean_size": 86.0}}}]}